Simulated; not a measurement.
{"formula": "C8H4Cl2CuN2S4", "space_group": "C2/m", "property": "electric field gradients and quadrupole couplings", "method": {"name": "r²SCAN+rVV10", "program": "dft", "known_error": "In our tests on 74 crystals, none a known magnet or with a U, 83 quadrupole couplings lay typically 10% from the measured ones, but small ones can be far off, and in four salts with nearly degenerate d orbitals Fe's Mössbauer splittings were mostly 1.6 to 3 times too large."}, "notes": ["The gradients are for atoms at rest. Vzz is the tensor's principal value of largest size. A coupling is the size of eQVzz/h, for the isotope's tabulated quadrupole moment Q (Stone, IAEA, INDC(NDS)-0833, 2021). A site's number counts its element's sites in the structure's order.", "The gradients are those of the magnetic state, whose order, uneven filling of the orbitals or slight distortion can give a site a gradient or an asymmetry that the structure's symmetry forbids. Where it makes a site's atoms differ, the largest is given. An NQR line leaves out the hyperfine field of that order, which would split it.", "Our tests had no ²H, and no ¹⁴N in a molecule. Where water or a CH₃, NH₃ or NH₄ group turns, a measured coupling is an average, and can be far smaller.", "The remaining notes are on the crystal's structure and ground state.", "Without a U, r²SCAN+rVV10 can turn an insulating salt or complex with moments into a metal.", "r²SCAN+rVV10 can give a metal moments that are too large, or that the real one lacks, and can choose the wrong order."], "caution": "Some of these results are doubtful; see the notes after them.", "structure": {"cell": {"a": 13.236, "b": 6.855, "c": 13.215, "beta": 102.32}, "sites": [["Cu", "4i", 0.0533, 0, 0.3893], ["C", "4i", 0.3744, 0, 0.0191], ["C", "4i", 0.3998, 0, 0.1245], ["C", "8j", 0.0046, 0.3965, 0.6952], ["C", "8j", 0.1125, 0.3999, 0.4593], ["C", "8j", 0.1742, 0.4026, 0.1731], ["N", "8j", 0.0512, 0.2964, 0.3831], ["H", "8j", 0.1604, 0.319, 0.5217], ["H", "8j", 0.1948, 0.3101, 0.2408], ["S", "8j", 0.0815, 0.285, 0.8021], ["S", "8j", 0.143, 0.2859, 0.0544], ["Cl", "4i", 0.1181, 0, 0.5974], ["Cl", "4i", 0.2, 0, 0.3276]], "relaxed_in": "r²SCAN+rVV10", "starting_structure": "a measured one from the Crystallography Open Database"}, "values": {"sites": {"Cu": {"Vzz_1e21_V_per_m2": -7.56, "asymmetry": 0.52, "Vzz_axis": "at 88° to its shortest bond (to N)", "isotope": "63Cu", "quadrupole_coupling_size_MHz": 40.2, "highest_NQR_line_MHz": 21.0}, "C1": {"Vzz_1e21_V_per_m2": 1.8, "asymmetry": 0.68}, "C2": {"Vzz_1e21_V_per_m2": 2.83, "asymmetry": 0.67}, "C3": {"Vzz_1e21_V_per_m2": 1.19, "asymmetry": 0.92}, "C4": {"Vzz_1e21_V_per_m2": -3.17, "asymmetry": 0.64}, "C5": {"Vzz_1e21_V_per_m2": -2.63, "asymmetry": 0.22}, "N": {"Vzz_1e21_V_per_m2": -5.62, "asymmetry": 0.16, "isotope": "14N", "quadrupole_coupling_size_MHz": 2.78, "highest_NQR_line_MHz": 2.19}, "H1": {"Vzz_1e21_V_per_m2": 2.75, "asymmetry": 0.07, "isotope": "2H", "quadrupole_coupling_size_MHz": 0.19, "highest_NQR_line_MHz": 0.146}, "H2": {"Vzz_1e21_V_per_m2": 2.72, "asymmetry": 0.08, "isotope": "2H", "quadrupole_coupling_size_MHz": 0.188, "highest_NQR_line_MHz": 0.144}, "S1": {"Vzz_1e21_V_per_m2": -20.7, "asymmetry": 0.86, "isotope": "33S", "quadrupole_coupling_size_MHz": 34.7, "highest_NQR_line_MHz": 19.4}, "S2": {"Vzz_1e21_V_per_m2": 19.9, "asymmetry": 0.89, "isotope": "33S", "quadrupole_coupling_size_MHz": 33.4, "highest_NQR_line_MHz": 18.8}, "Cl1": {"Vzz_1e21_V_per_m2": 10.4, "asymmetry": 0.72, "isotope": "35Cl", "quadrupole_coupling_size_MHz": 20.6, "highest_NQR_line_MHz": 11.2}, "Cl2": {"Vzz_1e21_V_per_m2": 13.2, "asymmetry": 0.18, "isotope": "35Cl", "quadrupole_coupling_size_MHz": 26.1, "highest_NQR_line_MHz": 13.1}}}, "ground_state": {"method": "r²SCAN+rVV10", "program": "dft", "energy_above_hull_meV_per_atom": 301, "magnetic_order": "ferromagnetic", "kind_of_order_is_decided_in_this_method": false}, "notes_on_the_results": {"notes": ["By Löwdin's projections, Cu's d orbitals hold 9.42 electrons, and dxy + dx²−y² − (dxz + dyz)/2 − dz² is −0.48, with z along the axis of Vzz. These counts move charge from anions to cations, so they compare only between sites with like neighbours, and to about 0.03 electron. A positive imbalance makes Vzz more positive, but uneven p orbitals, which aren't counted, often outweigh it.", "At C1, C2, C3, C4, C5, N, H1, H2, S1, S2, Cl1 and Cl2, a coarser mesh of k-points may change the gradient by up to a quarter, or by 0.04 × 10²¹ V/m² where it is small.", "Where the asymmetry is near 1, Vzz's sign and axis say little.", "The remaining notes are on the crystal's structure and ground state.", "The magnetic order is undecided, since the lowest states are too close to rank with confidence.", "The ground state's Fermi level lies about 0.5 eV above a gap of about 0.6 eV, with 4 electrons between them for every 42 atoms, and about 0.2 eV below a gap of about 0.6 eV, with 2 holes between them for every 42 atoms."]}, "run_times": {"this_property": ["r²SCAN+rVV10 single point with electric field gradients, 2 runs (42 atoms, spin-polarised): 83 s (98 k-points) and 2.3 min (200 k-points) on 16 vCPUs (AMD EPYC).", "r²SCAN+rVV10 single point (42 atoms, 180 k-points, spin-polarised): 2.2 min on 16 vCPUs (AMD EPYC).", "Together these used 95 vCPU-minutes."]}}